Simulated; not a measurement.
{"formula": "CuFe2S3", "space_group": "Pnma", "property": "the elastic constants, and the bulk, shear and Young's moduli", "method": {"name": "small strains, starting from the crystal as relaxed in BLYP", "program": "our DFT code", "run_in": "BLYP", "as_run": ["Our DFT code strained the relaxed crystal, in BLYP."], "in_general": "The cell is strained slightly along each independent direction, its atoms are relaxed, and the elastic constants are read from the stresses, in the ground state's own method and magnetic order. The moduli are Hill's means for a dense polycrystal at 0 K. They say how a perfect crystal gives at first, and nothing of when it yields or breaks. Our DFT code, VASP or ABINIT gives the forces and stresses, and our own scripts fit the constants to them. Outside our DFT code they also relax the atoms, and they correct VASP's stress for its cutoff."}, "notes": ["Our DFT code strained the relaxed crystal, in BLYP."], "structure": {"cell": {"a": 6.377, "b": 11.222, "c": 6.499}, "sites": [["Cu", "4c", 0.127, 0.25, 0.08], ["Fe", "8d", 0.1379, 0.0853, 0.5811], ["S", "4c", 0.2596, 0.25, 0.4148], ["S", "8d", 0.2235, 0.5845, 0.402]], "relaxed_in": "BLYP", "starting_structure": "a measured one from the Crystallography Open Database"}, "values": {"bulk_modulus_in_GPa": 56, "shear_modulus_in_GPa": 25, "Young's_modulus_in_GPa": 64}, "notes_on_the_results": {"notes": ["Elastic constants in GPa (atoms relaxed under strains of about 1%, x along a and y in the plane of a and b): C₁₁ = 98.9, C₁₂ = 35.3, C₁₃ = 35.1, C₂₂ = 91.2, C₂₃ = 41.6, C₃₃ = 92.6, C₄₄ = 26.3, C₅₅ = 22.5, C₆₆ = 19.1.", "A polycrystal, by Hill's mean: bulk modulus 56.3 GPa, shear modulus 24.6 GPa, Young's modulus 64.4 GPa, Poisson's ratio 0.31."]}, "run_times": {"this_calculation": ["Our DFT code, BLYP relaxation in a fixed cell for the elastic constants, 7 runs (24 atoms, 405 k-points, spin-polarised): from 1.7 min (1 step) to 76 min (4 steps) on 16 vCPUs, summing to 3.4 h."]}}